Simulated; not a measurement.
{"formula": "W2O5", "space_group": "P2/m", "property": "electric field gradients and quadrupole couplings", "method": {"name": "r²SCAN+U (U = 3 eV on W)", "program": "dft", "known_error": "In our tests on 74 crystals, none a known magnet or with a U, 83 quadrupole couplings lay typically 10% from the measured ones, but small ones can be far off, and in four salts with nearly degenerate d orbitals Fe's Mössbauer splittings were mostly 1.6 to 3 times too large."}, "notes": ["The gradients are for atoms at rest. Vzz is the tensor's principal value of largest size. A coupling is the size of eQVzz/h, for the isotope's tabulated quadrupole moment Q (Stone, IAEA, INDC(NDS)-0833, 2021). A site's number counts its element's sites in the structure's order.", "Spin–orbit coupling is left out, which can move the gradients at and beside W. In our tests it moved some heavy elements' by next to nothing, and Bi's in Bi₂Se₃ by over half.", "We haven't compared a gradient at W1 and W2 with measurement, so the known error doesn't cover it.", "The gradients are those of the magnetic state, whose order, uneven filling of the orbitals or slight distortion can give a site a gradient or an asymmetry that the structure's symmetry forbids. Where it makes a site's atoms differ, the largest is given. An NQR line leaves out the hyperfine field of that order, which would split it.", "The remaining notes are on the crystal's structure and ground state.", "The magnetic orders were compared without spin–orbit coupling, which is strong on W, and can change which is lowest.", "r²SCAN+U can choose the wrong magnetic order, or give one to a crystal that really has none.", "A U can give moments to a compound with one d electron that really has none, as it does the metal SrVO₃, and VO₂, whose ions really pair.", "With a U, an order of the d orbitals can distort a crystal far more than it really does."], "caution": "Some of these results are doubtful; see the notes after them.", "structure": {"cell": {"a": 6.686, "b": 3.794, "c": 7.784, "beta": 107.44}, "sites": [["W", "2m", 0.1946, 0, 0.177], ["W", "2m", 0.2122, 0, 0.6771], ["O", "2m", 0.1314, 0, 0.4154], ["O", "2m", 0.1305, 0, 0.9009], ["O", "2m", 0.4929, 0, 0.7493], ["O", "2n", 0.1972, 0.5, 0.1762], ["O", "2n", 0.1998, 0.5, 0.6755]], "relaxed_in": "r²SCAN+U (U = 3 eV on W)", "starting_structure": "a calculated one from the Alexandria database"}, "values": {"sites": {"W1": {"Vzz_1e21_V_per_m2": -31.2, "asymmetry": 0.23}, "W2": {"Vzz_1e21_V_per_m2": -35.9, "asymmetry": 0.36}, "O1": {"Vzz_1e21_V_per_m2": -5.84, "asymmetry": 0.89, "Vzz_axis": "along b", "isotope": "17O", "quadrupole_coupling_size_MHz": 3.62, "highest_NQR_line_MHz": 0.973}, "O2": {"Vzz_1e21_V_per_m2": -6.4, "asymmetry": 0.63, "Vzz_axis": "along b", "isotope": "17O", "quadrupole_coupling_size_MHz": 3.96, "highest_NQR_line_MHz": 1.11}, "O3": {"Vzz_1e21_V_per_m2": -4.48, "asymmetry": 0.22, "Vzz_axis": "along b", "isotope": "17O", "quadrupole_coupling_size_MHz": 2.78, "highest_NQR_line_MHz": 0.824}, "O4": {"Vzz_1e21_V_per_m2": 0.83, "asymmetry": 0.62, "Vzz_axis": "along b (towards a neighbouring W)", "isotope": "17O", "quadrupole_coupling_size_MHz": 0.511, "highest_NQR_line_MHz": 0.144}, "O5": {"Vzz_1e21_V_per_m2": 2.47, "asymmetry": 0.61, "Vzz_axis": "along b (towards a neighbouring W)", "isotope": "17O", "quadrupole_coupling_size_MHz": 1.53, "highest_NQR_line_MHz": 0.431}}}, "ground_state": {"method": "r²SCAN+U", "program": "dft", "energy_above_hull_meV_per_atom": 46, "magnetic_order": "antiferromagnetic"}, "notes_on_the_results": {"notes": ["At O4, a coarser mesh of k-points changes the gradient by 9%.", "By Löwdin's projections, O1's p orbital along the axis of Vzz holds 1.74 electrons, and the two across it 1.63 each on average; O2's p orbital along the axis of Vzz holds 1.75 electrons, and the two across it 1.62 each on average; O3's p orbital along the axis of Vzz holds 1.68 electrons, and the two across it 1.59 each on average. These counts move charge from anions to cations, so they compare only between sites with like neighbours, and to about 0.03 electron. In our tests an imbalance of under 0.2 electron followed the gradient poorly.", "At W1 and W2, a coarser mesh of k-points may change the gradient by up to a quarter, or by 0.04 × 10²¹ V/m² where it is small.", "Where the asymmetry is near 1, Vzz's sign and axis say little.", "The remaining notes are on the crystal's structure and ground state.", "The crystal's relaxation began in space group Cmm2 with 7 atoms in the primitive cell, and didn't keep that symmetry.", "One compound that might be among its lowest competing phases, W₈O₂₁ (from the Materials Project, space group Pbam, with 116 atoms in its primitive cell), went uncalculated, so the energy above the hull may be too low.", "The electrons with a U may settle in several states, and this is the lowest that a search found in this cell.", "A U works against bonds between atoms of Mo or W, and favours moments in their place. In this crystal, atoms of Mo or W have moments, and their polyhedra share edges or faces. Not all such neighbours really bond. But if these do, their moments, their couplings and the gap may be false, and a form with shorter bonds may be more stable. An oxide may also seem much more stable than it is: of 36 with such moments, the U lowered the energy above the hull in 28, and by over 100 meV per atom in 11.", "The crystal comes out as a metal with its U, which suits insulators: a U favours moments, and an order of charges or orbitals that would open a gap can be missed."]}, "run_times": {"this_property": ["r²SCAN+U single point with electric field gradients, 2 runs (28 atoms, spin-polarised): 36 s (140 k-points) and 45 s (288 k-points) on 16 vCPUs (AMD EPYC).", "r²SCAN+U single point (28 atoms, 280 k-points, spin-polarised): 93 s on 16 vCPUs (AMD EPYC).", "Together these used 46 vCPU-minutes."]}}